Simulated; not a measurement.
{"formula": "Y2MnPt4Ga3", "space_group": "P-4m2", "property": "plasma frequency and Fermi velocity", "method": {"name": "r²SCAN", "program": "The DFT code and BoltzTraP2 26.3.1", "known_error": "In our tests on 28 metals, its plasma frequencies missed the measured ones by 13% in the median and were mostly too high, most of all in the magnets Fe and FeSn, at 1.7 and 2.6 times the measured."}, "notes": ["BoltzTraP2 interpolated the bands from 918 irreducible k-points. The sums over the Fermi surface are at 300 K, without spin–orbit coupling. The plasma frequency is Drude's, unscreened. All electrons are taken to have one mean free path λ, which isn't calculated. Correlations that make electrons heavier are left out.", "These are the figures of the magnetic order that is given, and can change much with that order.", "The remaining notes are on the crystal's structure and ground state.", "r²SCAN can give a metal moments that are too large, or that the real one lacks, and can choose the wrong order."], "structure": {"cell": {"a": 4.073, "c": 11.032}, "sites": [["Y", "2g", 0, 0.5, 0.2513], ["Mn", "1a", 0, 0, 0], ["Pt", "1c", 0.5, 0.5, 0.5], ["Pt", "1d", 0, 0, 0.5], ["Pt", "2g", 0, 0.5, 0.8554], ["Ga", "1b", 0.5, 0.5, 0], ["Ga", "2g", 0, 0.5, 0.6334]], "relaxed_in": "r²SCAN", "starting_structure": "a calculated one from the Alexandria database"}, "values": {"plasma_frequency_eV": 2.33, "rms_fermi_velocity_1e5_m_per_s": 2.69, "resistivity_times_mean_free_path_1e-16_ohm_m2": 28.0, "lowest_plasma_frequency_eV": 1.94, "highest_plasma_frequency_eV": 2.51, "resistivity_times_mean_free_path_along_best_axis_1e-16_ohm_m2": 25.4, "resistivity_times_mean_free_path_along_worst_axis_1e-16_ohm_m2": 35.3}, "ground_state": {"method": "r²SCAN", "program": "dft", "energy_above_hull_meV_per_atom": 42, "magnetic_order": "antiferromagnetic"}, "notes_on_the_results": {"notes": ["The plasma frequency is 2.51 eV in the ab plane and 1.94 along c, with a root mean square of 2.33. On their own k-mesh, these sums have 0.53 states per eV and atom at the Fermi level.", "The resistivity times λ is 25.4 × 10⁻¹⁶ Ω m² in the ab plane and 35.3 along c, with a harmonic mean of 28.0."]}, "run_times": {"this_property": ["r²SCAN single point with band energies, 11 runs (20 atoms, 243 k-points, spin-polarised): from 36 s (bands at 30 k-points) to 3.9 min (bands at 320 k-points) on 16 vCPUs, summing to 28 min.", "BoltzTraP2, band interpolation and Boltzmann transport, 5 runs (20 atoms, 18 bands): from 3 s (30 irreducible k-points) to 15 s (918 irreducible k-points) on 4 vCPUs, summing to 30 s.", "Together these used 7.5 vCPU-hours."]}}